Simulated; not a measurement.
{"formula": "Pt2ZrSi", "space_group": "Cmcm", "property": "band gap", "method": {"name": "HSE06, without phonons or spin–orbit coupling", "program": "dft", "known_error": "In our tests HSE06 closed several narrow gaps, of up to 0.3 eV, and an optical one of 0.75 eV. A zero can also be false where the real crystal has a lower symmetry."}, "values": {"band_gap_eV": 0.0, "band_gap_with_spin_orbit_eV": null}, "structure": {"cell": {"a": 3.872, "b": 9.657, "c": 6.891}, "sites": [["Pt", "8f", 0, 0.1398, 0.0482], ["Zr", "4c", 0, 0.4409, 0.25], ["Si", "4c", 0, 0.7245, 0.25]], "relaxed_in": "r²SCAN", "starting_structure": "a calculated one from the Open Quantum Materials Database"}, "ground_state": {"method": "r²SCAN", "program": "dft", "energy_above_hull_meV_per_atom": 0, "band_gap_eV": 0.0, "band_gap_with_spin_orbit_eV": 0.0, "magnetic_order": "none"}, "notes_on_the_results": {"notes": ["HSE06 with spin–orbit coupling wasn't run, since so plain a metal would have no gap with it either."]}, "run_times": {"this_property": ["HSE06 single point with band energies (8 atoms, 108 k-points, bands at 12 k-points): 22 s on 16 vCPUs (AMD EPYC)."]}}